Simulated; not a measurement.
{"formula": "Nb4Zn5", "space_group": "I4/mmm", "property": "Bader charges", "method": {"name": "r²SCAN, with Bader's analysis of the density", "program": "our DFT code", "known_error": "In our tests on over 100 crystals, our DFT code's and VASP's mean charges of an element differed by 0.01 e in the median, and by about 0.3 e at most, in perchlorates, where our DFT code's match a calculation with all the electrons."}, "notes": ["Sites are numbered by element in the order of the structure's list, and are given only where an element's atoms differ by 0.05 e or more.", "A Bader charge is not an oxidation state: in a salt it's usually smaller, and in an alloy it also counts how the atoms share the space.", "Our own script averages the atoms' charges, and gives any maximum of the density on a bond between two like atoms of a non-metal or metalloid to those atoms.", "Electrons between the atoms, as in an electride, count as an atom's unless the density has a maximum there."], "values": {"mean_charges_e": {"Nb": 0.45, "Zn": -0.36}, "charges_of_unlike_sites_e": {"Zn1": -0.24, "Zn2": -0.39}, "mean_basin_volumes_Å3": {"Nb": 16.6, "Zn": 15.6}}, "structure": {"cell": {"a": 9, "c": 3.564}, "sites": [["Nb", "8i", 0.3279, 0, 0], ["Zn", "2a", 0, 0, 0], ["Zn", "8h", 0.331, 0.331, 0]], "relaxed_in": "r²SCAN", "starting_structure": "a calculated one from the Open Quantum Materials Database"}, "ground_state": {"method": "r²SCAN", "program": "our DFT code", "energy_above_hull_meV_per_atom": 112, "magnetic_order": "none"}, "run_times": {"this_property": ["Our DFT code, r²SCAN single point with Bader charges (9 atoms, 648 k-points): 28 s on 4 vCPUs (AMD EPYC)."]}}